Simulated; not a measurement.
{"formula": "Ba2S3", "space_group": "Cm", "property": "Bader charges", "method": {"name": "r²SCAN+rVV10, with Bader's analysis of the density", "program": "our DFT code", "known_error": "In our tests on over 100 crystals, our DFT code's and VASP's mean charges of an element differed by 0.01 e in the median, and by about 0.3 e at most, in perchlorates, where our DFT code's match a calculation with all the electrons."}, "notes": ["Sites are numbered by element in the order of the structure's list, and are given only where an element's atoms differ by 0.05 e or more.", "A Bader charge is not an oxidation state: in a salt it's usually smaller, and in an alloy it also counts how the atoms share the space.", "Our own script averages the atoms' charges, and gives any maximum of the density on a bond between two like atoms of a non-metal or metalloid to those atoms.", "The remaining notes are on the crystal's structure and ground state.", "The gap in r²SCAN+rVV10 is typically 20 to 30% too narrow, by our tests."], "caution": "The crystal's structure or ground state is in some doubt; see the notes after the results.", "structure": {"cell": {"a": 8.028, "b": 6.013, "c": 6.46, "beta": 98.42}, "sites": [["Ba", "2a", 0, 0, 0], ["Ba", "2a", 0.3862, 0, 0.475], ["S", "2a", 0.0028, 0, 0.5165], ["S", "2a", 0.3953, 0, 0.9637], ["S", "2a", 0.6362, 0, 0.1497]], "relaxed_in": "r²SCAN+rVV10", "starting_structure": "a calculated one from the Alexandria database"}, "values": {"mean_charges_e": {"Ba": 1.48, "S": -0.98}, "charges_of_unlike_sites_e": {"S1": -1.41, "S2": -0.83, "S3": -0.71}, "mean_basin_volumes_Å3": {"Ba": 27.6, "S": 32.8}}, "ground_state": {"method": "r²SCAN+rVV10", "program": "our DFT code", "energy_above_hull_meV_per_atom": 86, "magnetic_order": "none"}, "notes_on_the_results": {"notes": ["The remaining notes are on the crystal's structure and ground state.", "Another structure of this formula, one from the Materials Project in space group I4_1md, lies 46 meV per atom below the crystal."]}, "run_times": {"this_property": ["Our DFT code, r²SCAN+rVV10 single point with Bader charges (5 atoms, 240 k-points): 16 s on 4 vCPUs (AMD EPYC)."]}}